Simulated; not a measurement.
{"formula": "Cu3SiS4", "space_group": "Pmn2_1", "property": "orbital make-up of the electronic states", "method": {"name": "r²SCAN, with Löwdin's projections of the states", "program": "our DFT code", "known_error": "In our tests on 61 crystals, our DFT code and VASP agreed within 0.05 eV on a centre and 1 point on a share nine times in ten, but another choice of orbitals often changes a share by 10 to 60% of itself, and typically moves a centre by 0.1 eV, or by 0.3 for an early metal's d and 0.7 for a metal's p."}, "notes": ["Our DFT code projects the states on free atoms' orbitals, made orthogonal by Löwdin's method, and our own script averages over energy, so counts and shares are approximate.", "A shell's centre is the mean energy of the middle 80% of its filled states, over all its element's atoms, and its marks are the means around their 10% and 90% points. Its count includes its share of the bonds, so a formally empty shell has one too.", "Energies are from the Fermi level, and states are counted down to −12 eV, or −17 for Si 3p and S 3p. A shell may have gaps between its marks, so its centre is a mean and needn't be a level. Weight in a distant band can pull a mark far out, and the centre too.", "Densities of states are of both spins, and are converged to about 5%, except beside narrow peaks and in dips. Those at the Fermi level are averaged over about 0.1 eV, so beside a steep edge they take in its tail.", "The rest of the states lies in shells that aren't named, such as most elements' outer s, or in no orbital, as between the atoms. Most metals' empty p shells aren't projected on, so their neighbours' counts and shares take in part of that weight."], "structure": {"cell": {"a": 7.235, "b": 6.311, "c": 6.103}, "sites": [["Cu", "2a", 0, 0.1536, 0], ["Cu", "4b", 0.2491, 0.3285, 0.4995], ["Si", "2a", 0, 0.8288, 0.5074], ["S", "2a", 0, 0.1491, 0.629], ["S", "2a", 0, 0.8256, 0.1547], ["S", "4b", 0.2423, 0.6699, 0.6269]], "relaxed_in": "r²SCAN", "starting_structure": "a calculated one from the Open Quantum Materials Database"}, "values": {"filled_shells": {"Cu 3d": {"electrons_per_atom": 9.7, "centre_eV": -2.03, "lower_mark_eV": -4.0, "upper_mark_eV": -0.7}, "Si 3p": {"electrons_per_atom": 2.2, "centre_eV": null, "lower_mark_eV": null, "upper_mark_eV": -2.1}, "S 3p": {"electrons_per_atom": 4.8, "centre_eV": -4.0, "lower_mark_eV": -6.5, "upper_mark_eV": -0.7}}, "states_at_the_fermi_level_per_eV_per_atom": 0.63, "mean_states_per_eV_per_atom_in_ranges_from_the_fermi_level": {"−1.5 to 0 eV": 1.07, "−0.3 to 0 eV": 0.83, "0 to 0.3 eV": 0.37, "0 to 1.5 eV": 0.084}, "shares_at_the_fermi_level_percent": {"S 3p": 48, "Cu 3d": 47, "Si 3p": 1, "the rest": 4}, "states_at_the_fermi_level_per_eV_per_atom_of_its_element": {"Cu 3d": 0.79, "Si 3p": 0.062, "S 3p": 0.6}}, "ground_state": {"method": "r²SCAN", "program": "our DFT code", "energy_above_hull_meV_per_atom": 0, "magnetic_order": "none"}, "notes_on_the_results": {"notes": ["Part of Si 3p lies far down, among the s bands, which pull its lower mark down to −13.9 eV, and can pull its centre too, which comes out at −7.50 eV, so neither is given as a value.", "Within 1.5 eV of the Fermi level the density of states, per eV and atom and averaged over about 0.1 eV, is highest (1.34) at −1.40 eV. It stays above half of that from −2.38 to −0.03 eV, which reaches beyond those 1.5 eV. Within 1.5 eV of the Fermi level it is lowest (0.000) at the upper end of that range."]}, "run_times": {"this_property": ["Our DFT code, r²SCAN single point with density of states (16 atoms, 180 k-points, 1,089-point k-mesh for the density of states): 73 s on 16 vCPUs (AMD EPYC)."]}}